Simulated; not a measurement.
{"formula": "YSc3O6", "space_group": "Ia-3", "property": "relaxed structure and formation energy", "method": {"name": "r²SCAN", "program": "dft", "known_error": "On oxides and halides in our tests, it missed measured formation enthalpies by 0.07 eV per atom and volumes by 1% on average. Its competing phases and elements may have used one too. Put on one zero, their energies agreed within 0.13 meV per atom in nine of ten, but about one magnetic run in fifty ended in another state."}, "notes": ["A learned potential took the relaxation's first steps, and DFT finished it. No distortion of lower symmetry was looked for, except any that an order of spins or orbitals brings, so the crystal may be unstable against one.", "The hull is built from a list of measured and predicted phases of these elements, in the same method. Most of those were relaxed by a learned potential and then loosely by DFT, which in a few left the potential's cell as it was.", "In our tests the cohesive energies of 22 transition metals missed by 0.4 eV per atom on average, and a compound carries its elements' errors in proportion.", "The formation energy is relative to hcp Y (ferromagnetic in r²SCAN, unlike the real metal; the moments lower that metal by about 40 meV per Y atom), hcp Sc (ferromagnetic in r²SCAN, unlike the real metal; the moments lower that metal by about 40 meV per Sc atom) and O₂ molecules.", "The gap in r²SCAN is typically 20 to 30% too narrow, by our tests."], "values": {"formation_energy_eV_per_atom": -3.83, "energy_above_hull_meV_per_atom": 33, "cohesive_energy_eV_per_atom": 7.15, "band_gap_eV": 4.18, "gap_is_direct": false, "least_direct_gap_eV": 4.23, "density_g_per_cm3": 4.21, "volume_Å3_per_atom": 12.62, "magnetic_order": "none", "dimensions_of_bonding": 3, "is_polar": false, "nearest_neighbours_Å": {"Sc–O": 2.08, "Y–O": 2.24}, "neighbours": {"Y": "6 O at 2.24 Å [YO₆ octahedron, angles 79 to 101°]", "Sc": "6 O (2 at 2.08, 2 at 2.11 and 2 at 2.24 Å)", "O": "3 Sc (1 at 2.08, 1 at 2.11 and 1 at 2.24 Å) and 1 Y at 2.24 Å"}, "shortest_distances_of_other_pairs_Å": {"Y–Sc": 3.34, "Sc–Sc": 3.35}, "lowest_mixture_of_other_formulas": [{"formula": "Sc2O3", "space_group": "Ia-3", "share_of_atoms": 0.667, "formation_energy_eV_per_atom": -3.857, "structure_is_from": "the Materials Project"}, {"formula": "Y3ScO6", "space_group": "R-3", "share_of_atoms": 0.333, "formation_energy_eV_per_atom": -3.873, "structure_is_by_analogy": true}], "energy_above_that_mixture_meV_per_atom": 33}, "structure": {"cell": {"a": 10.032}, "sites": [["Y", "8a", 0, 0, 0], ["Sc", "24d", 0.2804, 0, 0.25], ["O", "48e", 0.1022, 0.1484, 0.6318]], "relaxed_in": "r²SCAN", "before_relaxation": {"source": "an ordered model of a disordered alloy, made by putting other elements into a structure from the Materials Project or the Crystallography Open Database and relaxing it with the learned potential PET-OMat", "space_group": "Ia-3", "cell": {"a": 10.102}, "sites": [["Y", "8a", 0, 0, 0], ["Sc", "24d", 0.2804, 0, 0.25], ["O", "48e", 0.1018, 0.1483, 0.6315]]}}, "notes_on_the_results": {"notes": ["Through its 6 O, Y shares edges with 6 Sc, and corners with 6 Sc. Through its 6 O, Sc shares edges with 2 Y and 4 Sc, and corners with 2 Y and 4 Sc (Sc–O–Sc 129°).", "Another structure of this formula, one from Alexandria in space group P2_1/m, lies 10 meV per atom above the crystal.", "No moments survive from a start with parallel spins.", "The band gap is indirect, from a point near k = (0.8, 0, 0) to Γ. The least direct gap lies at Γ. Here k is in the reciprocal axes of the conventional cell."]}, "run_times": {"relaxation_and_ground_state": ["The learned potential PET-MAD, first guess at the structure, which DFT may not use (40 atoms): 10 s on 4 vCPUs (Intel Xeon).", "r²SCAN single point (40 atoms, 3×3×3 k-mesh, spin-polarised): 21 s on 4 vCPUs (AMD EPYC).", "r²SCAN single point (40 atoms, 5×5×5 k-mesh): 8 s on 16 vCPUs (AMD EPYC).", "r²SCAN relaxation (40 atoms, 3×3×3 k-mesh, 5 steps): 10 s on 16 vCPUs (AMD EPYC).", "r²SCAN single point with band energies, 2 runs (40 atoms, 3×3×3 k-mesh): 10 s (bands at 14 k-points) and 13 s (bands at 25 k-points) on 16 vCPUs (AMD EPYC).", "Together these used 13 vCPU-minutes."]}}